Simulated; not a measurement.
{"formula": "CaCu4Sb2", "space_group": "R-3m", "property": "orbital make-up of the electronic states", "method": {"name": "r²SCAN, with Löwdin's projections of the states", "program": "our DFT code", "known_error": "In our tests on 61 crystals, our DFT code and VASP agreed within 0.05 eV on a centre and 1 point on a share nine times in ten, but another choice of orbitals often changes a share by 10 to 60% of itself, and typically moves a centre by 0.1 eV, or by 0.3 for an early metal's d and 0.7 for a metal's p."}, "notes": ["Our DFT code projects the states on free atoms' orbitals, made orthogonal by Löwdin's method, and our own script averages over energy, so counts and shares are approximate.", "A shell's centre is the mean energy of the middle 80% of its filled states, over all its element's atoms, and its marks are the means around their 10% and 90% points. Its count includes its share of the bonds, so a formally empty shell has one too.", "Energies are from the Fermi level, and states are counted down to −12 eV, or −17 for Sb 5s and Sb 5p. A shell may have gaps between its marks, so its centre is a mean and needn't be a level. Weight in a distant band can pull a mark far out, and the centre too.", "Densities of states are of both spins, and are converged to about 5%, except beside narrow peaks and in dips. Those at the Fermi level are averaged over about 0.1 eV, so beside a steep edge they take in its tail.", "The rest of the states lies in shells that aren't named, such as most elements' outer s, or in no orbital, as between the atoms. Most metals' empty p shells aren't projected on, so their neighbours' counts and shares take in part of that weight.", "The empty d shell of Ca is projected on for the shares, and not for the counts.", "The d shell of Ca is wide enough to take in part of the neighbours' states, so its weight at the Fermi level can be too high.", "These states are calculated without spin–orbit coupling, which would split Sb 5p."], "caution": "The crystal's structure or ground state is in some doubt; see the notes after the results.", "values": {"filled_shells": {"Cu 3d": {"electrons_per_atom": 9.8, "centre_eV": -3.22, "lower_mark_eV": -4.4, "upper_mark_eV": -2.2}, "Sb 5s": {"electrons_per_atom": 1.7, "centre_eV": -10.12, "lower_mark_eV": -11.3, "upper_mark_eV": -4.7}, "Sb 5p": {"electrons_per_atom": 4.4, "centre_eV": -3.5, "lower_mark_eV": -6.1, "upper_mark_eV": -0.8}}, "states_at_the_fermi_level_per_eV_per_atom": 0.25, "mean_states_per_eV_per_atom_in_ranges_from_the_fermi_level": {"−1.5 to 0 eV": 0.37, "−0.3 to 0 eV": 0.31, "0 to 0.3 eV": 0.19, "0 to 1.5 eV": 0.18}, "shares_at_the_fermi_level_percent": {"Sb 5p": 34, "Ca 3d": 21, "Cu 3d": 17, "Sb 5s": 1, "the rest": 26}, "states_at_the_fermi_level_per_eV_per_atom_of_its_element": {"Ca 3d": 0.37, "Cu 3d": 0.074, "Sb 5s": 0.012, "Sb 5p": 0.3}}, "structure": {"cell": {"a": 4.305, "c": 23.971}, "sites": [["Ca", "3a", 0, 0, 0], ["Cu", "6c", 0, 0, 0.1416], ["Cu", "6c", 0, 0, 0.4463], ["Sb", "6c", 0, 0, 0.2515]], "relaxed_in": "r²SCAN", "starting_structure": "a calculated one from the Alexandria database"}, "ground_state": {"method": "r²SCAN", "program": "our DFT code", "energy_above_hull_meV_per_atom": 58, "magnetic_order": "none"}, "notes_on_the_results": {"notes": ["Within 1.5 eV of the Fermi level the density of states, per eV and atom and averaged over about 0.1 eV, is highest (0.60) at the lower end of that range. Within 1.5 eV of the Fermi level it is lowest (0.15) at +0.80 eV.", "The remaining notes are on the crystal's structure and ground state.", "Learned potentials relaxed some other structures of this formula and put them higher, and DFT didn't calculate them, so one may still be lower."]}, "run_times": {"this_property": ["Our DFT code, r²SCAN single point with density of states, 2 runs (7 atoms, 10×10×10 k-mesh, 18×18×18 k-mesh for the density of states): 25 to 32 s each on 16 vCPUs (AMD EPYC).", "Of these, the runs added for the analysis of the shells (methods run: r²SCAN) used 8.5 vCPU-minutes.", "Of these, the runs added for the analysis of the Fermi level (methods run: r²SCAN) used 6.7 vCPU-minutes.", "A calculation may also rest on runs that weren't added for it."]}}